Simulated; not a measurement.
{"formula": "Rb2MnV2O6Cl2", "space_group": "Iba2", "property": "electric field gradients and quadrupole couplings", "method": {"name": "r²SCAN+U (U = 1.7 eV on Mn and 1 eV on V)", "program": "dft", "known_error": "In our tests on 74 crystals, none a known magnet or with a U, 83 quadrupole couplings lay typically 10% from the measured ones, but small ones can be far off, and in four salts with nearly degenerate d orbitals Fe's Mössbauer splittings were mostly 1.6 to 3 times too large."}, "notes": ["The gradients are for atoms at rest. Vzz is the tensor's principal value of largest size. A coupling is the size of eQVzz/h, for the isotope's tabulated quadrupole moment Q (Stone, IAEA, INDC(NDS)-0833, 2021). A site's number counts its element's sites in the structure's order.", "The gradients are those of the magnetic state, whose order, uneven filling of the orbitals or slight distortion can give a site a gradient or an asymmetry that the structure's symmetry forbids. Where it makes a site's atoms differ, the largest is given. An NQR line leaves out the hyperfine field of that order, which would split it.", "The remaining notes are on the crystal's structure and ground state.", "In our tests on oxides of divalent Mn or Ni, the gap in r²SCAN with a U was mostly too narrow, by up to 1.8 eV.", "r²SCAN+U can choose the wrong magnetic order, or give one to a crystal that really has none."], "caution": "Some of these results are doubtful; see the notes after them.", "structure": {"cell": {"a": 5.425, "b": 17.695, "c": 10.454}, "sites": [["Rb", "8c", 0.0063, 0.3739, 0], ["Mn", "4a", 0, 0, 0.2271], ["V", "8c", 0.0396, 0.2, 0.763], ["O", "8c", 0.0337, 0.1147, 0.2071], ["O", "8c", 0.0335, 0.1997, 0.9179], ["O", "8c", 0.1599, 0.2746, 0.2088], ["Cl", "4a", 0, 0, 0.4711], ["Cl", "4b", 0, 0.5, 0.2369]], "relaxed_in": "r²SCAN+U (U = 1.7 eV on Mn and 1 eV on V)", "starting_structure": "a calculated one from the Alexandria database"}, "values": {"sites": {"Rb": {"Vzz_1e21_V_per_m2": 2.02, "asymmetry": 0.11, "isotope": "87Rb", "quadrupole_coupling_size_MHz": 6.51, "highest_NQR_line_MHz": 3.26}, "Mn": {"Vzz_1e21_V_per_m2": -8.37, "asymmetry": 0.36, "isotope": "55Mn", "quadrupole_coupling_size_MHz": 66.8, "highest_NQR_line_MHz": 19.5}, "V": {"Vzz_1e21_V_per_m2": -3.93, "asymmetry": 0.95, "isotope": "51V", "quadrupole_coupling_size_MHz": 4.94, "highest_NQR_line_MHz": 0.956}, "O1": {"Vzz_1e21_V_per_m2": -3.58, "asymmetry": 0.48, "isotope": "17O", "quadrupole_coupling_size_MHz": 2.22, "highest_NQR_line_MHz": 0.638}, "O2": {"Vzz_1e21_V_per_m2": -2.52, "asymmetry": 0.77, "isotope": "17O", "quadrupole_coupling_size_MHz": 1.56, "highest_NQR_line_MHz": 0.428}, "O3": {"Vzz_1e21_V_per_m2": 3.06, "asymmetry": 0.94, "isotope": "17O", "quadrupole_coupling_size_MHz": 1.9, "highest_NQR_line_MHz": 0.506}, "Cl1": {"Vzz_1e21_V_per_m2": 8.91, "asymmetry": 0.3, "Vzz_axis": "along c (towards a neighbouring Mn)", "isotope": "35Cl", "quadrupole_coupling_size_MHz": 17.6, "highest_NQR_line_MHz": 8.93}, "Cl2": {"Vzz_1e21_V_per_m2": 7.65, "asymmetry": 0.06, "Vzz_axis": "towards a neighbouring Mn", "isotope": "35Cl", "quadrupole_coupling_size_MHz": 15.1, "highest_NQR_line_MHz": 7.56}}}, "ground_state": {"method": "r²SCAN+U", "program": "dft", "energy_above_hull_meV_per_atom": 16, "magnetic_order": "antiferromagnetic"}, "notes_on_the_results": {"notes": ["By Löwdin's projections, Cl1's p orbital along the axis of Vzz holds 1.83 electrons, and the two across it 1.95 each on average; Cl2's p orbital along the axis of Vzz holds 1.85 electrons, and the two across it 1.95 each on average. These counts move charge from anions to cations, so they compare only between sites with like neighbours, and to about 0.03 electron. In our tests an imbalance of under 0.2 electron followed the gradient poorly.", "Where the asymmetry is near 1, Vzz's sign and axis say little.", "The remaining notes are on the crystal's structure and ground state.", "Another structure of this formula, one from the Materials Project in space group Cm, lies 7 meV per atom below the crystal."]}, "run_times": {"this_property": ["r²SCAN+U single point with electric field gradients (52 atoms, 48 k-points, spin-polarised): 57 s on 16 vCPUs (AMD EPYC).", "r²SCAN+U single point (52 atoms, 48 k-points, spin-polarised): 4.6 min on 16 vCPUs (Intel Xeon).", "Together these used 89 vCPU-minutes."]}}